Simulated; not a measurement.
{"formula": "AuTeBr", "space_group": "P2_1/c", "property": "orbital make-up of the electronic states", "method": {"name": "r²SCAN+rVV10, with Löwdin's projections of the states", "program": "our DFT code", "known_error": "In our tests on 61 crystals, our DFT code and VASP agreed within 0.05 eV on a centre and 1 point on a share nine times in ten, but another choice of orbitals often changes a share by 10 to 60% of itself, and typically moves a centre by 0.1 eV, or by 0.3 for an early metal's d and 0.7 for a metal's p."}, "notes": ["Our DFT code projects the states on free atoms' orbitals, made orthogonal by Löwdin's method, and our own script averages over energy, so counts and shares are approximate.", "A shell's centre is the mean energy of the middle 80% of its filled states, over all its element's atoms, and its marks are the means around their 10% and 90% points. Its count includes its share of the bonds, so a formally empty shell has one too.", "Energies are from the valence-band top, and states are counted down to −12 eV, or −17 for Te 5s, Te 5p and Br 4p. A shell may have gaps between its marks, so its centre is a mean and needn't be a level. Weight in a distant band can pull a mark far out, and the centre too.", "The shares of the highest filled and the lowest empty state are means over any states that are degenerate with them. Those within 0.3 eV can differ, since a flatter band nearby can outweigh that state.", "The rest of the states lies in shells that aren't named, such as most elements' outer s, or in no orbital, as between the atoms. Most metals' empty p shells aren't projected on, so their neighbours' counts and shares take in part of that weight.", "These states are calculated without spin–orbit coupling, which would split Au 5d, Br 4p and Te 5p.", "The remaining notes are on the crystal's structure and ground state.", "In our tests on compounds of Rh, Ir, Pd, Pt or Au with oxygen or a halogen, the gap in r²SCAN+rVV10 was typically 30 to 50% narrower than HSE06's, which may itself be too wide.", "With spin–orbit coupling a gap in r²SCAN+rVV10 is usually too narrow, so it needn't be nearer the real one than the gap without."], "structure": {"cell": {"a": 6.558, "b": 7.535, "c": 7.23, "beta": 104.19}, "sites": [["Au", "4e", 0.0246, 0.1366, 0.2633], ["Te", "4e", 0.2045, 0.6297, 0.9849], ["Br", "4e", 0.3169, 0.0994, 0.095]], "relaxed_in": "r²SCAN+rVV10", "starting_structure": "a calculated one, made by putting other elements into a structure from the Materials Project or the Crystallography Open Database and relaxing it with the learned potential PET-OMat"}, "values": {"filled_shells": {"Au 5d": {"electrons_per_atom": 9.5, "centre_eV": -3.98, "lower_mark_eV": -5.5, "upper_mark_eV": -2.1}, "Te 5s": {"electrons_per_atom": 1.9, "centre_eV": -10.99, "lower_mark_eV": -12.0, "upper_mark_eV": -5.7}, "Te 5p": {"electrons_per_atom": 4.0, "centre_eV": -2.64, "lower_mark_eV": -5.6, "upper_mark_eV": -0.3}, "Br 4p": {"electrons_per_atom": 5.5, "centre_eV": -1.98, "lower_mark_eV": -4.6, "upper_mark_eV": -0.6}}, "shares_within_0.3_eV_of_the_valence_band_top_percent": {"Te 5p": 55, "Br 4p": 33, "Au 5d": 9, "the rest": 3}, "shares_within_0.3_eV_of_the_conduction_band_bottom_percent": {"Te 5p": 58, "Au 5d": 19, "Br 4p": 15, "Te 5s": 2, "the rest": 5}, "shares_of_the_highest_filled_state_percent": {"Te 5p": 59, "Br 4p": 31, "Au 5d": 7, "the rest": 3}, "shares_of_the_lowest_empty_state_percent": {"Te 5p": 56, "Au 5d": 20, "Br 4p": 16, "the rest": 7}}, "ground_state": {"method": "r²SCAN+rVV10", "program": "our DFT code", "energy_above_hull_meV_per_atom": 0, "magnetic_order": "none"}, "run_times": {"this_property": ["Our DFT code, r²SCAN+rVV10 single point with density of states (12 atoms, 4×4×4 k-mesh, 576-point k-mesh for the density of states): 41 s on 16 vCPUs (Intel Xeon)."]}}